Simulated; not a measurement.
{"formula": "TlAgHg2Cl8", "space_group": "P-1", "property": "electric field gradients and quadrupole couplings", "method": {"name": "r²SCAN+rVV10", "program": "dft", "known_error": "These runs use's own PAW data, which differ from the ground state's."}, "notes": ["The gradients are for atoms at rest. Vzz is the tensor's principal value of largest size. A coupling is the size of eQVzz/h, for the isotope's tabulated quadrupole moment Q (Stone, IAEA, INDC(NDS)-0833, 2021). A site's number counts its element's sites in the structure's order.", "Spin–orbit coupling is left out, which can move the gradients at and beside Tl and Hg. In our tests it moved some heavy elements' by next to nothing, and Bi's in Bi₂Se₃ by over half.", "We haven't compared a gradient at Tl and Hg with measurement, so the known error doesn't cover it.", "The remaining notes are on the crystal's structure and ground state.", "r²SCAN+rVV10 puts Cu's and Ag's filled d levels too high, so such a compound's gap is typically 1 to 2 eV too narrow, and can close."], "caution": "Some of these results are doubtful; see the notes after them.", "structure": {"cell": {"a": 6.235, "b": 6.593, "c": 7.79, "alpha": 92.82, "beta": 99.6, "gamma": 91.28}, "sites": [["Tl", "1a", 0, 0, 0], ["Ag", "1b", 0, 0, 0.5], ["Hg", "2i", 0.4853, 0.4919, 0.2548], ["Cl", "2i", 0.2313, 0.8588, 0.7823], ["Cl", "2i", 0.252, 0.8734, 0.2611], ["Cl", "2i", 0.2396, 0.3637, 0.0025], ["Cl", "2i", 0.2471, 0.3651, 0.5152]], "relaxed_in": "r²SCAN+rVV10", "starting_structure": "a calculated one from the Alexandria database"}, "values": {"sites": {"Tl": {"Vzz_1e21_V_per_m2": 33.3, "asymmetry": 0.17}, "Ag": {"Vzz_1e21_V_per_m2": -4.14, "asymmetry": 0.89}, "Hg": {"Vzz_1e21_V_per_m2": -41.7, "asymmetry": 0.18, "Vzz_axis": "towards a neighbouring Cl", "isotope": "201Hg", "quadrupole_coupling_size_MHz": 390, "highest_NQR_line_MHz": 196}, "Cl1": {"Vzz_1e21_V_per_m2": 15.8, "asymmetry": 0.62, "isotope": "35Cl", "quadrupole_coupling_size_MHz": 31.2, "highest_NQR_line_MHz": 16.6}, "Cl2": {"Vzz_1e21_V_per_m2": 15.8, "asymmetry": 0.5, "isotope": "35Cl", "quadrupole_coupling_size_MHz": 31.3, "highest_NQR_line_MHz": 16.3}, "Cl3": {"Vzz_1e21_V_per_m2": 17.4, "asymmetry": 0.7, "isotope": "35Cl", "quadrupole_coupling_size_MHz": 34.4, "highest_NQR_line_MHz": 18.6}, "Cl4": {"Vzz_1e21_V_per_m2": 19.1, "asymmetry": 0.53, "isotope": "35Cl", "quadrupole_coupling_size_MHz": 37.7, "highest_NQR_line_MHz": 19.7}}}, "ground_state": {"method": "r²SCAN+rVV10", "program": "dft", "energy_above_hull_meV_per_atom": 24, "magnetic_order": "none"}, "notes_on_the_results": {"notes": ["Where the asymmetry is near 1, Vzz's sign and axis say little."]}, "run_times": {"this_property": ["r²SCAN+rVV10 single point with electric field gradients (12 atoms, 120 k-points): 63 s on 4 vCPUs (Intel Xeon)."]}}